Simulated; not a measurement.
{"series": "Responses to fields and strains: Wurtzites with 6 In on cation sites, in a cell of 48 formula units, stress-free", "what_changes": "the host", "about": "These values are gathered from the members' own records, and the series may have further members that aren't given here. A pair of members is compared in the methods that have both. The methods disagree on it if two put it in opposite orders, each by more than any stated margin, and it's otherwise too close to tell if one is within that margin. Signs are counted likewise. A percentage is null where the mean size is within the margin. Agreement between methods doesn't show that they're right.", "quantities": [{"quantity": "the wurtzite phase's static permittivity along c", "methods_and_checks": [{"for": ["Al0.75Sc0.25N", "Al0.67Sc0.33N", "Al0.83Sc0.17N"], "about": "DFT, for one domain at 0 K, from structures that the learned potential PET-MAD proposed. Each functional has its own relaxations. Against measurements, the static permittivity of stress-free cells in r²SCAN+rVV10 had errors of −35 to +15% (9 values) in AlN and its alloys."}, {"for": ["Ga0.75Sc0.25N"], "about": "DFT, for one domain at 0 K, from structures that the learned potential PET-MAD proposed. Each functional has its own relaxations. Against measurements, the static permittivity of stress-free cells in r²SCAN+rVV10 had errors of +0 to +1% (2 values) in GaN."}], "members": [{"member": "Al0.75Sc0.25N", "r²SCAN+rVV10": 12.19, "r²SCAN": 12.22, "PBEsol": 12.94, "LDA": 12.66, "HSE06": 11.99}, {"member": "Al0.67Sc0.33N", "r²SCAN+rVV10": 13.25, "r²SCAN": 13.23, "PBEsol": 14.1, "LDA": 13.89, "HSE06": 12.95}, {"member": "Al0.83Sc0.17N", "r²SCAN+rVV10": 11.23, "r²SCAN": 11.27, "PBEsol": 11.94, "LDA": 11.64, "HSE06": 11.08}, {"member": "Ga0.75Sc0.25N", "r²SCAN+rVV10": 12.8, "r²SCAN": 12.87, "PBEsol": 13.53, "LDA": 13.11, "HSE06": 12.36}], "agreement": {"margin": 0.05, "all methods": {"on_each_member's_sign": {"agree": 4, "disagree": 0}, "on_each_pair's_order": {"agree": 6, "disagree": 0}}, "r²SCAN against r²SCAN+rVV10": {"on_each_member's_sign": {"agree": 4, "disagree": 0}, "on_each_pair's_order": {"agree": 6, "disagree": 0}, "mean_difference": 0.03, "mean_absolute_difference_as_percent_of_the_mean_size": 0.3, "mean_absolute_difference_in_changes_between_members_as_percent_of_their_mean_size": 4.2}, "PBEsol against r²SCAN+rVV10": {"on_each_member's_sign": {"agree": 4, "disagree": 0}, "on_each_pair's_order": {"agree": 6, "disagree": 0}, "mean_difference": 0.76, "mean_absolute_difference_as_percent_of_the_mean_size": 6.1, "mean_absolute_difference_in_changes_between_members_as_percent_of_their_mean_size": 6.6}, "LDA against r²SCAN+rVV10": {"on_each_member's_sign": {"agree": 4, "disagree": 0}, "on_each_pair's_order": {"agree": 6, "disagree": 0}, "mean_difference": 0.458, "mean_absolute_difference_as_percent_of_the_mean_size": 3.7, "mean_absolute_difference_in_changes_between_members_as_percent_of_their_mean_size": 15.7}, "HSE06 against r²SCAN+rVV10": {"on_each_member's_sign": {"agree": 4, "disagree": 0}, "on_each_pair's_order": {"agree": 6, "disagree": 0}, "mean_difference": -0.273, "mean_absolute_difference_as_percent_of_the_mean_size": 2.2, "mean_absolute_difference_in_changes_between_members_as_percent_of_their_mean_size": 14.5}}}, {"quantity": "the wurtzite phase's e33, in C/m²", "methods_and_checks": [{"for": ["Al0.75Sc0.25N", "Al0.67Sc0.33N", "Al0.83Sc0.17N"], "about": "DFT, for one domain at 0 K, from structures that the learned potential PET-MAD proposed. Each functional has its own relaxations. Against measurements, the constants e of stress-free cells in r²SCAN+rVV10 had errors of −13 to +24% (14 values) in AlN and its alloys."}, {"for": ["Ga0.75Sc0.25N"], "about": "DFT, for one domain at 0 K, from structures that the learned potential PET-MAD proposed. Each functional has its own relaxations. This quantity wasn't checked against measurements in GaN."}], "members": [{"member": "Al0.75Sc0.25N", "r²SCAN+rVV10": 2.03, "r²SCAN": 1.95, "PBEsol": 2.07, "LDA": 2.18, "HSE06": 2.01}, {"member": "Al0.67Sc0.33N", "r²SCAN+rVV10": 2.35, "r²SCAN": 2.24, "PBEsol": 2.41, "LDA": 2.56, "HSE06": 2.31}, {"member": "Al0.83Sc0.17N", "r²SCAN+rVV10": 1.79, "r²SCAN": 1.73, "PBEsol": 1.83, "LDA": 1.91, "HSE06": 1.78}, {"member": "Ga0.75Sc0.25N", "r²SCAN+rVV10": 1.53, "r²SCAN": 1.44, "PBEsol": 1.47, "LDA": 1.57, "HSE06": 1.44}], "agreement": {"margin": 0.015, "all methods": {"on_each_member's_sign": {"agree": 4, "disagree": 0}, "on_each_pair's_order": {"agree": 6, "disagree": 0}}, "r²SCAN against r²SCAN+rVV10": {"on_each_member's_sign": {"agree": 4, "disagree": 0}, "on_each_pair's_order": {"agree": 6, "disagree": 0}, "mean_difference": -0.085, "mean_absolute_difference_as_percent_of_the_mean_size": 4.4, "mean_absolute_difference_in_changes_between_members_as_percent_of_their_mean_size": 5.9}, "PBEsol against r²SCAN+rVV10": {"on_each_member's_sign": {"agree": 4, "disagree": 0}, "on_each_pair's_order": {"agree": 6, "disagree": 0}, "mean_difference": 0.02, "mean_absolute_difference_as_percent_of_the_mean_size": 2.6, "mean_absolute_difference_in_changes_between_members_as_percent_of_their_mean_size": 13.3}, "LDA against r²SCAN+rVV10": {"on_each_member's_sign": {"agree": 4, "disagree": 0}, "on_each_pair's_order": {"agree": 6, "disagree": 0}, "mean_difference": 0.13, "mean_absolute_difference_as_percent_of_the_mean_size": 6.8, "mean_absolute_difference_in_changes_between_members_as_percent_of_their_mean_size": 20.0}, "HSE06 against r²SCAN+rVV10": {"on_each_member's_sign": {"agree": 4, "disagree": 0}, "on_each_pair's_order": {"agree": 6, "disagree": 0}, "mean_difference": -0.04, "mean_absolute_difference_as_percent_of_the_mean_size": 2.1, "mean_absolute_difference_in_changes_between_members_as_percent_of_their_mean_size": 9.6}}}, {"quantity": "the wurtzite phase's d33 with its plane clamped, in pm/V", "methods_and_checks": [{"for": ["Al0.75Sc0.25N", "Al0.67Sc0.33N", "Al0.83Sc0.17N"], "about": "DFT, for one domain at 0 K, from structures that the learned potential PET-MAD proposed. Each functional has its own relaxations. Against measurements, the constants d of stress-free cells in r²SCAN+rVV10 had errors of −22 to +28% (9 values) in AlN and its alloys."}, {"for": ["Ga0.75Sc0.25N"], "about": "DFT, for one domain at 0 K, from structures that the learned potential PET-MAD proposed. Each functional has its own relaxations. This quantity wasn't checked against measurements in GaN."}], "members": [{"member": "Al0.75Sc0.25N", "r²SCAN+rVV10": 8.27, "r²SCAN": 7.9, "PBEsol": 9.12, "LDA": 9.26, "HSE06": 8.17}, {"member": "Al0.67Sc0.33N", "r²SCAN+rVV10": 11.32, "r²SCAN": 10.64, "PBEsol": 12.61, "LDA": 13.15, "HSE06": 10.99}, {"member": "Al0.83Sc0.17N", "r²SCAN+rVV10": 6.4, "r²SCAN": 6.16, "PBEsol": 7.03, "LDA": 7.07, "HSE06": 6.38}, {"member": "Ga0.75Sc0.25N", "r²SCAN+rVV10": 6.08, "r²SCAN": 5.7, "PBEsol": 6.11, "LDA": 6.19, "HSE06": 5.6}], "agreement": {"margin": 0.05, "all methods": {"on_each_member's_sign": {"agree": 4, "disagree": 0}, "on_each_pair's_order": {"agree": 6, "disagree": 0}}, "r²SCAN against r²SCAN+rVV10": {"on_each_member's_sign": {"agree": 4, "disagree": 0}, "on_each_pair's_order": {"agree": 6, "disagree": 0}, "mean_difference": -0.417, "mean_absolute_difference_as_percent_of_the_mean_size": 5.2, "mean_absolute_difference_in_changes_between_members_as_percent_of_their_mean_size": 7.6}, "PBEsol against r²SCAN+rVV10": {"on_each_member's_sign": {"agree": 4, "disagree": 0}, "on_each_pair's_order": {"agree": 6, "disagree": 0}, "mean_difference": 0.7, "mean_absolute_difference_as_percent_of_the_mean_size": 8.7, "mean_absolute_difference_in_changes_between_members_as_percent_of_their_mean_size": 22.7}, "LDA against r²SCAN+rVV10": {"on_each_member's_sign": {"agree": 4, "disagree": 0}, "on_each_pair's_order": {"agree": 6, "disagree": 0}, "mean_difference": 0.9, "mean_absolute_difference_as_percent_of_the_mean_size": 11.2, "mean_absolute_difference_in_changes_between_members_as_percent_of_their_mean_size": 31.2}, "HSE06 against r²SCAN+rVV10": {"on_each_member's_sign": {"agree": 4, "disagree": 0}, "on_each_pair's_order": {"agree": 6, "disagree": 0}, "mean_difference": -0.233, "mean_absolute_difference_as_percent_of_the_mean_size": 2.9, "mean_absolute_difference_in_changes_between_members_as_percent_of_their_mean_size": 9.2}}}, {"quantity": "the wurtzite phase's thickness coupling kt², in %", "methods_and_checks": [{"for": ["Al0.75Sc0.25N", "Al0.67Sc0.33N", "Al0.83Sc0.17N"], "about": "DFT, for one domain at 0 K, from structures that the learned potential PET-MAD proposed. Each functional has its own relaxations. Against measurements, the coupling of stress-free cells in r²SCAN+rVV10 had errors of −4 to +94% (7 values) in AlN and its alloys."}, {"for": ["Ga0.75Sc0.25N"], "about": "DFT, for one domain at 0 K, from structures that the learned potential PET-MAD proposed. Each functional has its own relaxations. This quantity wasn't checked against measurements in GaN."}], "members": [{"member": "Al0.75Sc0.25N", "r²SCAN+rVV10": 13.5, "r²SCAN": 12.5, "PBEsol": 14.1, "LDA": 15.2, "HSE06": 13.4}, {"member": "Al0.67Sc0.33N", "r²SCAN+rVV10": 18.5, "r²SCAN": 16.9, "PBEsol": 19.6, "LDA": 21.5, "HSE06": 18.1}, {"member": "Al0.83Sc0.17N", "r²SCAN+rVV10": 10.3, "r²SCAN": 9.6, "PBEsol": 10.8, "LDA": 11.6, "HSE06": 10.4}, {"member": "Ga0.75Sc0.25N", "r²SCAN+rVV10": 7.6, "r²SCAN": 6.7, "PBEsol": 7.0, "LDA": 7.7, "HSE06": 6.9}], "agreement": {"margin": 0.15, "all methods": {"on_each_member's_sign": {"agree": 4, "disagree": 0}, "on_each_pair's_order": {"agree": 6, "disagree": 0}}, "r²SCAN against r²SCAN+rVV10": {"on_each_member's_sign": {"agree": 4, "disagree": 0}, "on_each_pair's_order": {"agree": 6, "disagree": 0}, "mean_difference": -1.05, "mean_absolute_difference_as_percent_of_the_mean_size": 8.4, "mean_absolute_difference_in_changes_between_members_as_percent_of_their_mean_size": 7.8}, "PBEsol against r²SCAN+rVV10": {"on_each_member's_sign": {"agree": 4, "disagree": 0}, "on_each_pair's_order": {"agree": 6, "disagree": 0}, "mean_difference": 0.4, "mean_absolute_difference_as_percent_of_the_mean_size": 5.6, "mean_absolute_difference_in_changes_between_members_as_percent_of_their_mean_size": 14.5}, "LDA against r²SCAN+rVV10": {"on_each_member's_sign": {"agree": 4, "disagree": 0}, "on_each_pair's_order": {"agree": 6, "disagree": 0}, "mean_difference": 1.52, "mean_absolute_difference_as_percent_of_the_mean_size": 12.2, "mean_absolute_difference_in_changes_between_members_as_percent_of_their_mean_size": 25.3}, "HSE06 against r²SCAN+rVV10": {"on_each_member's_sign": {"agree": 4, "disagree": 0}, "on_each_pair's_order": {"agree": 6, "disagree": 0}, "mean_difference": -0.275, "mean_absolute_difference_as_percent_of_the_mean_size": 2.6, "mean_absolute_difference_in_changes_between_members_as_percent_of_their_mean_size": 7.5}}}, {"quantity": "the wurtzite phase's C33, in GPa", "methods_and_checks": [{"for": ["Al0.75Sc0.25N", "Al0.67Sc0.33N", "Al0.83Sc0.17N"], "about": "DFT, for one domain at 0 K, from structures that the learned potential PET-MAD proposed. Each functional has its own relaxations. Against measurements, the stiffness of stress-free cells in r²SCAN+rVV10 had errors of −16 to +14% (19 values) in AlN and its alloys."}, {"for": ["Ga0.75Sc0.25N"], "about": "DFT, for one domain at 0 K, from structures that the learned potential PET-MAD proposed. Each functional has its own relaxations. Against measurements, the stiffness of stress-free cells in r²SCAN+rVV10 had errors of −2 to +5% (5 values) in GaN."}], "members": [{"member": "Al0.75Sc0.25N", "r²SCAN+rVV10": 245.0, "r²SCAN": 247.0, "PBEsol": 227.0, "LDA": 235.0, "HSE06": 246.0}, {"member": "Al0.67Sc0.33N", "r²SCAN+rVV10": 208.0, "r²SCAN": 211.0, "PBEsol": 191.0, "LDA": 195.0, "HSE06": 210.0}, {"member": "Al0.83Sc0.17N", "r²SCAN+rVV10": 280.0, "r²SCAN": 280.0, "PBEsol": 260.0, "LDA": 270.0, "HSE06": 280.0}, {"member": "Ga0.75Sc0.25N", "r²SCAN+rVV10": 252.0, "r²SCAN": 253.0, "PBEsol": 241.0, "LDA": 253.0, "HSE06": 258.0}], "agreement": {"margin": 1.5, "all methods": {"on_each_member's_sign": {"agree": 4, "disagree": 0}, "on_each_pair's_order": {"agree": 6, "disagree": 0}}, "r²SCAN against r²SCAN+rVV10": {"on_each_member's_sign": {"agree": 4, "disagree": 0}, "on_each_pair's_order": {"agree": 6, "disagree": 0}, "mean_difference": 1.5, "mean_absolute_difference_as_percent_of_the_mean_size": 0.6, "mean_absolute_difference_in_changes_between_members_as_percent_of_their_mean_size": 4.5}, "PBEsol against r²SCAN+rVV10": {"on_each_member's_sign": {"agree": 4, "disagree": 0}, "on_each_pair's_order": {"agree": 6, "disagree": 0}, "mean_difference": -16.5, "mean_absolute_difference_as_percent_of_the_mean_size": 6.7, "mean_absolute_difference_in_changes_between_members_as_percent_of_their_mean_size": 12.6}, "LDA against r²SCAN+rVV10": {"on_each_member's_sign": {"agree": 4, "disagree": 0}, "on_each_pair's_order": {"agree": 6, "disagree": 0}, "mean_difference": -8.0, "mean_absolute_difference_as_percent_of_the_mean_size": 3.5, "mean_absolute_difference_in_changes_between_members_as_percent_of_their_mean_size": 18.8}, "HSE06 against r²SCAN+rVV10": {"on_each_member's_sign": {"agree": 4, "disagree": 0}, "on_each_pair's_order": {"agree": 6, "disagree": 0}, "mean_difference": 2.25, "mean_absolute_difference_as_percent_of_the_mean_size": 0.9, "mean_absolute_difference_in_changes_between_members_as_percent_of_their_mean_size": 8.5}}}]}